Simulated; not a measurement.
{"formula": "RbAgSnBr4", "space_group": "P2_1/m", "property": "Mössbauer parameters", "of": {"nucleus": "119Sn"}, "method": {"name": "r²SCAN+rVV10", "program": "dft", "known_error": "In our tests its isomer shifts missed 27 measured ones by 0.12 mm/s on average, and its splittings were typically a quarter off, and too large for tin(II)."}, "notes": ["The parameters are for atoms at rest. Velocities are for the γ ray of 23.87 keV. The splitting has the sign of eQVzz, for the excited level's tabulated quadrupole moment Q of −132 mb (Stone, IAEA, INDC(NDS)-0833, 2021).", "The isomer shift is against CaSnO₃ or SnO₂, from the density at the nucleus by a straight line that is fitted to the measured shifts of 27 sites. How well it ranks similar crystals hasn't been tested.", "Spin–orbit coupling is left out, which can move the gradients at and beside Sn. In our tests it moved some heavy elements' by next to nothing, and Bi's in Bi₂Se₃ by over half.", "The remaining notes are on the crystal's structure and ground state.", "r²SCAN+rVV10 puts Cu's and Ag's filled d levels too high, so such a compound's gap is typically 1 to 2 eV too narrow, and can close."], "caution": "The crystal's structure or ground state is in some doubt; see the notes after the results.", "structure": {"cell": {"a": 7.017, "b": 7.141, "c": 9.475, "beta": 108.8}, "sites": [["Rb", "2e", 0.2111, 0.25, 0.0568], ["Ag", "2e", 0.7408, 0.25, 0.6635], ["Sn", "2e", 0.2507, 0.25, 0.6088], ["Br", "2e", 0.5391, 0.25, 0.3847], ["Br", "2e", 0.5771, 0.25, 0.8813], ["Br", "4f", 0.0481, 0.5081, 0.7303]], "relaxed_in": "r²SCAN+rVV10", "starting_structure": "a calculated one from the Alexandria database"}, "values": {"sites": {"Sn": {"isomer_shift_mm_per_s": 3.95, "quadrupole_splitting_mm_per_s": 0.82, "Vzz_1e21_V_per_m2": -9.82, "asymmetry": 0.2, "Vzz_axis": "at 45° to its shortest bond (to Br)"}}}, "ground_state": {"method": "r²SCAN+rVV10", "program": "dft", "energy_above_hull_meV_per_atom": 79, "magnetic_order": "none"}, "notes_on_the_results": {"notes": ["By Löwdin's projections, Sn's valence shell holds 1.93 s and 1.46 p electrons, of which the p orbital along the axis of Vzz holds 0.57 electrons, and the two across it 0.44 each on average. These counts move charge from anions to cations, so they compare only between sites with like neighbours, and to about 0.03 electron. In our tests an imbalance of under 0.2 electron followed the gradient poorly. In a few test crystals an s electron was worth about +3.6 mm/s of shift, and a p electron −0.4.", "The remaining notes are on the crystal's structure and ground state.", "The crystal's relaxation moved far from the starting structure.", "Started from a learned potential's guess instead, DFT relaxes the crystal into another form, with space group P2_1/m and 32.04 Å³ per atom, which is 22 meV per atom lower, and which the energy above the hull doesn't count."]}, "run_times": {"this_property": ["r²SCAN+rVV10 single point with electric field gradients (14 atoms, 90 k-points): 16 s on 16 vCPUs (Intel Xeon).", "r²SCAN+rVV10 single point (14 atoms, 90 k-points): 15 s on 16 vCPUs (Intel Xeon).", "Together these used 8.3 vCPU-minutes."]}}